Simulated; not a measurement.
{"material": "amorphous SiO₂/largely crystalline HfO₂ with an oxide layer of 75% Mg and 25% Pr", "family": "dipole layers between amorphous silica and largely crystalline hafnia", "design": {"dopant": "Mg", "codopant": "Pr", "share": 25}, "added_cations_1e14_per_cm2": {"Mg": 5.44, "Pr": 1.81}, "method": "Learned potentials made this structure. NEP89 quenched the two films, and PET-MAD relaxed them, and then, with every mass set to 25 u, melted the middle of the stack at 5000 K, held it at 3200 K for 4.5 ps, cooled it to 1400 K in 9 ps and then to 100 K, and relaxed it. r²SCAN in our DFT code at 500 eV (PAW, Γ point, dipole correction) then relaxed it for up to 12 steps, towards 0.12 eV/Å. Atoms tagged 0 stayed where the potentials put them, and those tagged 2 moved as one body. The undoped stacks' and crystalline oxides' values were calculated beforehand in our DFT code, with the same PAW files. A threshold shift is the vacuum step of a blank, which is the same stack with a layer of HfO₂, less this stack's. The learned potential is poor for open 4f shells, so it melted La in place of Pr, and only the DFT relaxation tells the two apart. There Pr is trivalent, with its 4f electrons held in the core, so their levels are left out of the gap.", "check_against_measurements": "This method missed its check: for six elements, differences between mean shifts were 0.32 V off, where 0.25 was allowed and predicting no change gives 0.44. That supports a large change's direction, and not its size. The other quantities are unchecked. No measured shift was compared for Pr.", "limits": "There is no silicon channel, gate metal or fixed charge, and the layer was put at the interface by hand. The potentials have no explicit long-range electrostatics. PET-MAD's energies favour large dipoles more than r²SCAN's do, so it probably exaggerates differences between layers. The slab's free faces can set its gap. The melt's height is fixed by an assumed volume for each oxide, which the added thickness mostly repeats.", "note": "This is one small glass. Its step scatters from glass to glass by 0.6 to 1.2 V, depending on the layer, so only the mean of many is a prediction. A state's shares are as our DFT code divides it among the atoms, and another division would give other shares.", "caution": "Some of these results are doubtful; see the notes after them.", "zero_of_the_shifts": "The blank only adds HfO₂ to HfO₂, which should shift nothing, yet its vacuum step lies 0.26 ± 0.05 V from that of the stack with no layer, for an unknown cause. So the zero of these shifts is unsure by about that much, and those from the blank were mostly more negative than the measured ones.", "threshold_shift_of_all_cells_V": {"mean": -0.412, "standard_error": 0.072, "cells": 128, "mean_from_the_stack_with_no_layer": -0.147}, "r2SCAN": {"vacuum_step_hafnia_less_silica_eV": -2.324, "slab_gap_eV": 3.385, "highest_filled_state_shares": {"O": 0.94, "Si": 0.04, "Hf": 0.0, "Mg": 0.02, "Pr": 0.0}, "lowest_empty_state_shares": {"O": 0.4, "Si": 0.0, "Hf": 0.59, "Mg": 0.0, "Pr": 0.0}, "threshold_shift_V": 1.326, "largest_force_left_eV_per_angstrom": 0.065, "dopants": {"Mg": {"effective_coordination_number": 4.42, "oxygen_bond_angstrom": 2.044, "share_of_its_oxygens_on_Si": 0.33, "share_of_its_oxygens_on_Hf": 0.67}, "Pr": {"effective_coordination_number": 5.5, "oxygen_bond_angstrom": 2.434, "share_of_its_oxygens_on_Si": 0.23, "share_of_its_oxygens_on_Hf": 0.77}}, "Si_O_Si_bridges": 43, "oxygens_on_one_Si": 10, "O_O_bonds": 0}, "structure_from_the_learned_potentials": {"cell_angstrom": [10.5, 10.5, 29.0], "elements": "O O Si Si Si Si O Si O O O Si O O O O O O O O Si Si Si Si O O O O O O O Si O O O O O O Si O Si O O O Si Si Si Si O O Si Si Si O O O Si O O O O O O Si Si Si O O O O O O Hf O O O Hf O Hf O O Hf Hf O Hf O O O O Hf O Hf Hf O O O O O O O O O O O O O O O O Hf O O Hf Hf O Hf O O O O Hf Hf Hf O Hf Hf Hf Hf O O O O O O Hf O O O O Hf Hf O O Hf Mg O O O Pr Mg Mg Mg O Mg O O O O Mg Pr O", "tags": "01000011111001110101001001000010001001101101101111101111101100010011000011211122222122212221112211222121211111121222211212121221121122211211212111111111111111111", "positions_angstrom": [[1.488, 1.186, 7.272], [3.531, 1.31, 10.379], [5.208, 3.607, 6.616], [2.001, 6.512, 8.837], [0.108, 1.765, 7.966], [2.524, 10.424, 7.046], [3.143, 5.48, 12.766], [0.42, 2.864, 14.866], [2.699, 3.103, 12.026], [3.637, 0.915, 13.101], [0.0, 3.591, 16.309], [10.142, 4.735, 8.266], [2.964, 9.984, 8.565], [1.004, 9.359, 10.397], [4.638, 9.513, 10.523], [7.567, 0.383, 13.224], [0.076, 7.246, 5.472], [9.363, 6.11, 14.057], [6.92, 10.474, 6.484], [5.547, 9.151, 13.066], [5.449, 0.636, 6.818], [6.545, 5.991, 6.757], [4.576, 5.585, 11.908], [3.738, 6.014, 6.481], [5.057, 3.62, 8.232], [6.832, 4.262, 10.321], [7.717, 6.801, 6.002], [5.443, 2.107, 6.139], [2.614, 6.814, 5.648], [1.752, 9.341, 6.114], [2.105, 7.049, 10.344], [5.653, 4.68, 9.295], [9.348, 0.839, 7.457], [1.266, 7.563, 7.841], [7.295, 9.093, 11.144], [9.539, 5.99, 7.446], [3.376, 6.123, 8.066], [2.821, 8.648, 12.254], [8.3, 4.655, 10.849], [9.103, 8.836, 6.587], [4.445, 8.662, 11.895], [0.377, 1.504, 9.532], [10.342, 3.314, 7.486], [9.342, 0.092, 10.979], [2.672, 4.031, 13.339], [9.23, 7.217, 6.402], [2.838, 1.513, 11.841], [7.162, 9.387, 12.733], [4.473, 5.022, 10.371], [9.233, 4.451, 9.555], [0.412, 0.335, 10.662], [4.172, 0.146, 9.443], [1.516, 8.157, 11.375], [8.627, 3.584, 12.012], [8.561, 6.151, 11.518], [2.606, 4.485, 17.113], [9.231, 7.039, 12.722], [7.96, 9.428, 8.681], [1.29, 0.943, 11.871], [7.229, 1.144, 10.26], [6.523, 4.466, 6.19], [3.907, 4.44, 6.053], [3.986, 0.092, 6.298], [7.865, 10.21, 10.123], [1.427, 7.761, 6.224], [8.323, 10.082, 7.255], [5.645, 4.866, 12.868], [3.742, 3.496, 14.473], [5.176, 6.732, 6.291], [1.083, 5.178, 8.877], [6.45, 5.825, 8.408], [5.37, 0.556, 8.438], [4.19, 4.408, 18.57], [1.659, 1.911, 15.347], [7.484, 4.224, 21.706], [7.862, 3.347, 18.414], [7.545, 9.696, 18.758], [0.228, 2.943, 18.798], [7.485, 8.005, 23.084], [0.49, 6.758, 21.503], [3.985, 4.23, 21.715], [5.735, 5.341, 21.989], [3.983, 8.008, 23.09], [9.124, 0.219, 19.851], [5.735, 0.097, 21.997], [0.485, 4.229, 21.715], [9.234, 1.459, 23.477], [7.251, 0.876, 17.863], [2.234, 1.464, 23.484], [3.984, 2.76, 23.108], [5.735, 1.461, 23.475], [0.326, 7.033, 19.456], [7.405, 6.486, 19.274], [2.198, 0.359, 19.927], [2.235, 9.156, 23.521], [2.234, 3.909, 23.528], [5.85, 0.205, 19.923], [6.191, 8.071, 18.996], [9.231, 3.904, 23.526], [0.487, 9.483, 21.705], [3.977, 1.511, 21.522], [7.696, 8.906, 16.857], [2.233, 6.714, 23.468], [1.82, 8.304, 19.003], [7.483, 1.506, 21.52], [5.23, 4.163, 16.907], [3.949, 9.469, 18.393], [8.246, 8.263, 13.331], [9.044, 8.016, 19.144], [3.819, 1.216, 15.076], [5.331, 2.678, 19.024], [3.973, 6.759, 21.504], [9.408, 4.351, 17.984], [0.486, 8.006, 23.089], [5.737, 9.152, 23.516], [2.235, 0.102, 22.002], [7.485, 9.479, 21.698], [2.385, 5.898, 19.807], [9.272, 5.446, 19.849], [3.983, 9.483, 21.705], [5.545, 4.617, 14.91], [0.484, 2.759, 23.109], [4.057, 1.099, 19.242], [9.236, 6.709, 23.457], [0.359, 1.089, 19.456], [9.235, 5.34, 21.989], [2.234, 5.346, 21.993], [3.743, 7.61, 19.456], [5.631, 5.506, 19.777], [5.738, 3.906, 23.527], [3.493, 9.776, 15.63], [0.786, 0.51, 17.606], [5.733, 6.712, 23.455], [0.486, 1.511, 21.522], [7.484, 2.757, 23.105], [5.696, 6.523, 15.249], [1.253, 8.12, 16.364], [9.233, 9.15, 23.514], [2.868, 2.89, 19.132], [2.224, 9.635, 17.234], [9.236, 0.096, 21.998], [1.136, 4.027, 13.932], [7.483, 6.753, 21.501], [1.791, 2.745, 17.362], [7.542, 1.641, 14.719], [9.543, 2.338, 14.247], [5.707, 1.461, 15.498], [8.07, 5.929, 17.464], [9.363, 7.504, 16.151], [7.105, 2.004, 19.626], [2.072, 6.358, 16.998], [6.389, 2.572, 17.171], [3.934, 6.739, 17.733], [8.733, 4.226, 13.845], [3.347, 1.321, 17.232], [7.274, 3.628, 15.012], [4.892, 7.144, 11.677], [0.21, 7.645, 12.249], [8.255, 1.691, 11.802], [5.416, 8.365, 16.322], [0.246, 6.064, 17.72]]}, "structure_after_r2SCAN": {"cell_angstrom": [10.5, 10.5, 29.0], "elements": "O O Si Si Si Si O Si O O O Si O O O O O O O O Si Si Si Si O O O O O O O Si O O O O O O Si O Si O O O Si Si Si Si O O Si Si Si O O O Si O O O O O O Si Si Si O O O O O O Hf O O O Hf O Hf O O Hf Hf O Hf O O O O Hf O Hf Hf O O O O O O O O O O O O O O O O Hf O O Hf Hf O Hf O O O O Hf Hf Hf O Hf Hf Hf Hf O O O O O O Hf O O O O Hf Hf O O Hf Mg O O O Pr Mg Mg Mg O Mg O O O O Mg Pr O", "tags": "01000011111001110101001001000010001001101101101111101111101100010011000011211122222122212221112211222121211111121222211212121221121122211211212111111111111111111", "positions_angstrom": [[1.488, 1.186, 7.272], [3.497, 1.381, 10.223], [5.208, 3.607, 6.616], [2.001, 6.512, 8.837], [0.108, 1.765, 7.966], [2.524, 10.424, 7.046], [3.1, 5.538, 12.67], [0.296, 2.804, 14.479], [2.712, 3.178, 11.81], [3.694, 0.954, 12.865], [-0.196, 3.605, 15.872], [10.142, 4.735, 8.266], [2.964, 9.984, 8.565], [1.057, 9.37, 10.417], [4.604, 9.57, 10.583], [7.55, 0.282, 13.342], [0.076, 7.246, 5.472], [9.321, 6.054, 13.953], [6.92, 10.474, 6.484], [5.523, 9.101, 13.119], [5.449, 0.636, 6.818], [6.545, 5.991, 6.757], [4.537, 5.617, 11.815], [3.738, 6.014, 6.481], [5.057, 3.62, 8.232], [6.807, 4.229, 10.306], [7.717, 6.801, 6.002], [5.443, 2.107, 6.139], [2.614, 6.814, 5.648], [1.752, 9.341, 6.114], [2.129, 7.053, 10.34], [5.653, 4.68, 9.295], [9.348, 0.839, 7.457], [1.266, 7.563, 7.841], [7.252, 9.108, 11.153], [9.539, 5.99, 7.446], [3.376, 6.123, 8.066], [2.808, 8.605, 12.298], [8.274, 4.636, 10.807], [9.103, 8.836, 6.587], [4.419, 8.666, 11.911], [0.336, 1.481, 9.531], [10.342, 3.314, 7.486], [9.369, 0.004, 11.029], [2.592, 4.066, 13.137], [9.23, 7.217, 6.402], [2.831, 1.586, 11.674], [7.144, 9.345, 12.746], [4.434, 5.07, 10.292], [9.222, 4.425, 9.535], [0.41, 0.325, 10.663], [4.172, 0.146, 9.443], [1.526, 8.143, 11.371], [8.59, 3.62, 12.0], [8.516, 6.173, 11.406], [2.387, 4.578, 16.77], [9.22, 6.984, 12.618], [7.96, 9.428, 8.681], [1.294, 1.005, 11.832], [7.305, 1.165, 10.361], [6.523, 4.466, 6.19], [3.907, 4.44, 6.053], [3.986, 0.092, 6.298], [7.887, 10.221, 10.146], [1.427, 7.761, 6.224], [8.323, 10.082, 7.255], [5.592, 4.8, 12.704], [3.616, 3.512, 14.303], [5.176, 6.732, 6.291], [1.083, 5.178, 8.877], [6.45, 5.825, 8.408], [5.37, 0.556, 8.438], [3.886, 4.501, 18.309], [1.528, 1.896, 15.009], [7.349, 4.342, 21.262], [7.622, 3.728, 18.224], [7.415, 9.878, 18.252], [-0.001, 3.052, 18.366], [7.35, 8.123, 22.641], [0.354, 6.876, 21.06], [3.849, 4.348, 21.272], [5.6, 5.458, 21.545], [3.847, 8.126, 22.647], [8.987, 0.314, 19.429], [5.6, 0.214, 21.554], [0.349, 4.347, 21.271], [9.099, 1.577, 23.034], [7.37, 1.176, 17.375], [2.098, 1.582, 23.041], [3.849, 2.878, 22.665], [5.599, 1.579, 23.031], [0.096, 7.197, 18.998], [7.222, 6.525, 18.8], [2.031, 0.418, 19.491], [2.099, 9.274, 23.078], [2.099, 4.026, 23.084], [5.799, 0.324, 19.423], [6.092, 8.163, 18.478], [9.096, 4.022, 23.083], [0.352, 9.601, 21.261], [3.842, 1.629, 21.078], [7.462, 9.204, 16.332], [2.098, 6.832, 23.025], [1.723, 8.323, 18.652], [7.348, 1.624, 21.076], [4.987, 4.343, 16.664], [3.839, 9.569, 18.049], [8.26, 8.21, 13.294], [8.897, 8.196, 18.574], [3.71, 1.269, 14.823], [5.142, 2.774, 18.678], [3.837, 6.877, 21.061], [9.235, 4.473, 17.514], [0.351, 8.124, 22.646], [5.601, 9.27, 23.073], [2.099, 0.22, 21.559], [7.349, 9.597, 21.255], [2.407, 5.856, 19.363], [9.133, 5.633, 19.417], [3.848, 9.601, 21.261], [5.467, 4.634, 14.717], [0.349, 2.877, 22.666], [3.901, 1.169, 18.835], [9.1, 6.827, 23.013], [0.201, 1.209, 19.031], [9.099, 5.458, 21.545], [2.099, 5.464, 21.55], [3.702, 7.686, 19.003], [5.417, 5.686, 19.355], [5.602, 4.024, 23.084], [3.333, 9.809, 15.331], [0.587, 0.57, 17.215], [5.597, 6.83, 23.012], [0.351, 1.629, 21.079], [7.349, 2.875, 22.662], [5.669, 6.528, 14.908], [1.016, 8.248, 16.043], [9.098, 9.267, 23.071], [2.623, 2.921, 18.769], [2.06, 9.706, 16.922], [9.101, 0.214, 21.554], [1.019, 3.994, 13.598], [7.348, 6.871, 21.057], [1.602, 2.835, 16.966], [7.491, 1.344, 15.025], [9.421, 2.188, 13.948], [5.531, 1.511, 15.375], [7.938, 6.078, 16.994], [9.178, 7.69, 15.774], [6.976, 2.169, 19.224], [1.895, 6.457, 16.556], [6.263, 2.863, 16.882], [3.735, 6.92, 17.228], [8.592, 4.194, 13.838], [3.128, 1.368, 16.907], [7.198, 3.606, 15.08], [4.905, 7.169, 11.633], [0.2, 7.602, 12.199], [8.327, 1.667, 12.008], [5.221, 8.429, 15.892], [0.084, 6.14, 17.32]]}, "notes_on_the_results": {"known_limit": "Where our DFT code holds a lanthanide's 4f shell in the core, it uses pslibrary's PAW files with an added f projector. That projector was set by agreement with VASP, so a repeat in VASP isn't wholly independent. "}, "run_times": ["melt and quench of 2 cells with the learned potential PET-MAD, 64 runs (161 atoms): 2,188 to 4,863 s each on 4 vCPUs (AMD EPYC, Intel Xeon).", "r²SCAN relaxation in our DFT code, 128 runs (161 atoms): 121 to 919 s each on 16 vCPUs (AMD EPYC, Intel Xeon).", "HSE06 single point in our DFT code, 4 runs (161 atoms): 596 to 662 s each on 16 vCPUs (AMD EPYC)."]}